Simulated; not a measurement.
{"formula": "Sr2SmCu2NbO8", "space_group": "I4/mcm", "property": "lattice thermal conductivity", "of": {"temperature_K": 300}, "method": {"name": "harmonic phonons by finite displacements in r²SCAN", "program": "Our DFT code for the forces and phonopy 4.13 for the interpolation, with our own scripts for the force constants and sums", "known_error": "In our tests of r²SCAN, 11 of 136 crystals with a measured structure had an imaginary mode, and in 7 crystals whose lowest mode was at 20i to 73i cm⁻¹, VASP's lay within 9 cm⁻¹ of it."}, "notes": ["Our tests of these vibrations against measurement had no crystal with a partly filled 4f shell in the core.", "The remaining notes are on the crystal's structure and ground state.", "Sm is calculated as trivalent, with its 4f electrons held in the core, so their moment and levels are left out. Its PAW file is pslibrary's, regenerated with an added f projector that was set by agreement with VASP.", "Sm's empty 4f level may really lie below the conduction band, and narrow the gap.", "r²SCAN can choose the wrong magnetic order, or give one to a crystal that really has none."], "caution": "Some of these results are doubtful; see the notes after them.", "structure": {"cell": {"a": 5.469, "c": 23.32}, "sites": [["Sr", "8g", 0, 0.5, 0.0996], ["Sm", "4b", 0, 0.5, 0.25], ["Cu", "8f", 0, 0, 0.1795], ["Nb", "4c", 0, 0, 0], ["O", "8f", 0, 0, 0.0836], ["O", "8h", 0.1838, 0.6838, 0], ["O", "16l", 0.2476, 0.7476, 0.3146]], "relaxed_in": "r²SCAN", "starting_structure": "a calculated one from the Materials Project"}, "values": {"conductivity_W_per_m_K": null}, "ground_state": {"method": "r²SCAN", "program": "our DFT code", "energy_above_hull_meV_per_atom": 0, "magnetic_order_without_4f_moments": "antiferromagnetic"}, "notes_on_the_results": {"notes": ["No conductivity was calculated, since the Boltzmann equation needs every phonon to be real.", "There are imaginary modes at 3 of the 4 wavevectors that were calculated. The lowest calculated mode is 88i cm⁻¹ at Γ. It has 52% of its kinetic energy on Nb and 43% on O, and moves the atoms mostly perpendicular to c. O moves furthest. So the crystal would distort at 0 K, unless zero-point motion prevents it. Heat can make such a structure stable, which harmonic phonons can't show.", "The remaining notes are on the crystal's structure and ground state.", "Without a U, the gap in r²SCAN of a compound with moments on an open d shell can be several times too narrow."]}, "run_times": {"this_property": ["Our DFT code, r²SCAN single point, 60 runs (spin-polarised): from 46 s (28 atoms, 200 k-points) to 6.6 min (56 atoms, 100 k-points) on 16 vCPUs (AMD EPYC), summing to 4.0 h.", "Our DFT code, PBEsol+U single point, 2 runs (28 atoms, 25 k-points, spin-polarised): 38 to 43 s each on 4 vCPUs (AMD EPYC).", "Our DFT code, PBEsol+U single point (28 atoms, 147 k-points, spin-polarised): 41 s on 16 vCPUs (AMD EPYC).", "Our DFT code, PBEsol+U search for the lowest filling of the orbitals (28 atoms, 9 k-points, spin-polarised, light settings): 16 s on 4 vCPUs (AMD EPYC).", "Our DFT code, PBEsol+U relaxation (28 atoms, 25 k-points, spin-polarised, 9 steps): 94 s on 16 vCPUs (AMD EPYC).", "Our DFT code, PBEsol+U single point with band energies, 3 runs (28 atoms, 147 k-points, spin-polarised): from 38 s (bands at 30 k-points) to 52 s (bands at 42 k-points) on 16 vCPUs (AMD EPYC), summing to 2.1 min.", "Our DFT code, PBEsol+U DFPT permittivity and Born charges with their ground state (28 atoms, 64 k-points, spin-polarised): 30 min on 32 vCPUs (Intel Xeon).", "phonopy, phonon spectrum and thermal properties from given force constants (28 atoms): 8 s on 4 vCPUs (AMD EPYC).", "phonopy, phonon density of states from given force constants (28 atoms): 4 s on 4 vCPUs (AMD EPYC).", "Together these used 81 vCPU-hours."]}}